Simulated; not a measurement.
{"formula": "NiCuAu", "space_group": "Cmcm", "property": "plasma frequency and Fermi velocity", "method": {"name": "r²SCAN", "program": "The DFT code and BoltzTraP2 26.3.1", "known_error": "In our tests on 28 metals, its plasma frequencies missed the measured ones by 13% in the median and were mostly too high, most of all in the magnets Fe and FeSn, at 1.7 and 2.6 times the measured."}, "notes": ["BoltzTraP2 interpolated the bands from 1089 irreducible k-points. The sums over the Fermi surface are at 300 K, without spin–orbit coupling. The plasma frequency is Drude's, unscreened. All electrons are taken to have one mean free path λ, which isn't calculated. Correlations that make electrons heavier are left out.", "These are the figures of the magnetic order that is given, and can change much with that order."], "caution": "The crystal's structure or ground state is in some doubt; see the notes after the results.", "values": {"plasma_frequency_eV": 5.48, "rms_fermi_velocity_1e5_m_per_s": 5.15, "resistivity_times_mean_free_path_1e-16_ohm_m2": 9.56, "lowest_plasma_frequency_eV": 5.43, "highest_plasma_frequency_eV": 5.57, "resistivity_times_mean_free_path_along_best_axis_1e-16_ohm_m2": 9.4, "resistivity_times_mean_free_path_along_worst_axis_1e-16_ohm_m2": 9.66, "spin_polarisation_of_current_percent": 36}, "structure": {"cell": {"a": 3.654, "b": 11.413, "c": 3.788}, "sites": [["Ni", "4c", 0, 0.2481, 0.25], ["Cu", "4c", 0, 0.5932, 0.25], ["Au", "4c", 0, 0.9097, 0.25]], "relaxed_in": "r²SCAN", "starting_structure": "a calculated one from the Alexandria database"}, "ground_state": {"method": "r²SCAN", "program": "dft", "energy_above_hull_meV_per_atom": 87, "magnetic_order": "ferromagnetic", "kind_of_order_is_decided_in_this_method": false}, "notes_on_the_results": {"notes": ["The plasma frequency is 5.57 eV along b, 5.44 along c and 5.43 along a, with a root mean square of 5.48.", "The resistivity times λ is 9.40 × 10⁻¹⁶ Ω m² along c, 9.63 along a and 9.66 along b, with a harmonic mean of 9.56.", "The mean plasma frequency is 4.52 eV for the majority spin and 3.09 eV for the minority spin, which add in squares. In these sums the two spins have 0.19 and 0.38 states per eV and atom, with root-mean-square velocities of 7.29 and 3.58 × 10⁵ m/s. With one relaxation time, the current's spin polarisation is 36%, in favour of the majority spin.", "The remaining notes are on the crystal's structure and ground state.", "The magnetic order is undecided, since the lowest states are too close to rank with confidence. DFT often gives a metal weak moments that the real one lacks, so this one's may not be real."]}, "run_times": {"this_property": ["r²SCAN single point with band energies, 6 runs (6 atoms, 1,344 k-points, spin-polarised): from 19 s (bands at 168 k-points) to 22 s (bands at 544 k-points) on 16 vCPUs (AMD EPYC), summing to 2.0 min.", "BoltzTraP2, band interpolation and Boltzmann transport, 3 runs (6 atoms, 13 bands): from 21 s (168 irreducible k-points) to 24 s (1,089 irreducible k-points) on 4 vCPUs (AMD EPYC), summing to 68 s.", "Together these used 37 vCPU-minutes."]}}